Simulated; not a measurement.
{"formula": "DyCuAl", "space_group": "P-62m", "property": "electric field gradients and quadrupole couplings", "method": {"name": "r²SCAN", "program": "our DFT code", "known_error": "In our tests on 74 crystals, 83 quadrupole couplings of various elements lay typically 10% from the measured ones, and within 25% four times in five, though small ones can be far off."}, "notes": ["The gradients are for atoms at rest. Vzz is the tensor's principal value of largest size. A coupling is the size of eQVzz/h, for the isotope's tabulated quadrupole moment Q (Stone, IAEA, INDC(NDS)-0833, 2021). A site's number counts its element's sites in the structure's order.", "In our tests on five metals of lanthanides with 4f in the core, each relaxed in both codes, our DFT code's and VASP's gradients at atoms other than the lanthanide and Pt differed by up to a quarter, and small ones and their asymmetries by more.", "Any hyperfine field from the 4f moments of Dy is left out.", "The remaining notes are on the crystal's structure and ground state.", "Dy is calculated as trivalent, with its 4f electrons held in the core, so their moment and levels are left out. Its PAW file is pslibrary's, regenerated with an added f projector that was set by agreement with VASP."], "caution": "Some of these results are doubtful; see the notes after them.", "structure": {"cell": {"a": 7.006, "c": 3.978}, "sites": [["Dy", "3f", 0.4156, 0, 0], ["Cu", "1a", 0, 0, 0], ["Cu", "2d", "1/3", "2/3", 0.5], ["Al", "3g", 0.7664, 0, 0.5]], "relaxed_in": "r²SCAN", "starting_structure": "a calculated one from the Materials Project"}, "values": {"sites": {"Dy": {"Vzz_1e21_V_per_m2": null}, "Cu1": {"Vzz_1e21_V_per_m2": -1.62, "asymmetry": 0.0, "Vzz_axis": "along c", "isotope": "63Cu", "quadrupole_coupling_size_MHz": 8.62, "highest_NQR_line_MHz": 4.31}, "Cu2": {"Vzz_1e21_V_per_m2": 4.2, "asymmetry": 0.0, "Vzz_axis": "along c", "isotope": "63Cu", "quadrupole_coupling_size_MHz": 22.3, "highest_NQR_line_MHz": 11.2}, "Al": {"Vzz_1e21_V_per_m2": 0.63, "asymmetry": 0.05, "isotope": "27Al", "quadrupole_coupling_size_MHz": 2.23, "highest_NQR_line_MHz": 0.669}}}, "ground_state": {"method": "r²SCAN", "program": "our DFT code", "energy_above_hull_meV_per_atom": 0, "magnetic_order_without_4f_moments": "none"}, "notes_on_the_results": {"notes": ["In 10²¹ V/m², Vzz comes out as +2.81 (asymmetry 0.18) at Dy. That isn't given as a value, since the 4f electrons are frozen as a round shell, which leaves out their own gradient.", "By Löwdin's projections, Cu1's d orbitals hold 9.67 electrons, and dxy + dx²−y² − (dxz + dyz)/2 − dz² is +0.03, with z along the axis of Vzz; Cu2's d orbitals hold 9.67 electrons, and dxy + dx²−y² − (dxz + dyz)/2 − dz² is +0.02, with z along the axis of Vzz. These counts move charge from anions to cations, so they compare only between sites with like neighbours, and to about 0.03 electron. A positive imbalance makes Vzz more positive, but uneven p orbitals, which aren't counted, often outweigh it.", "At Al, a coarser mesh of k-points may change the gradient by up to a quarter, or by 0.04 × 10²¹ V/m² where it is small.", "The remaining notes are on the crystal's structure and ground state.", "Learned potentials relaxed some other structures of this formula and put them higher, and DFT didn't calculate them, so one may still be lower."]}, "run_times": {"this_property": ["Our DFT code, r²SCAN single point with electric field gradients (9 atoms, 3,024 k-points): 32 s on 16 vCPUs (AMD EPYC).", "Our DFT code, r²SCAN single point with electric field gradients (9 atoms, 1,296 k-points): 50 s on 4 vCPUs (AMD EPYC).", "Our DFT code, r²SCAN single point (9 atoms, 588 k-points): 37 s on 4 vCPUs (AMD EPYC).", "Together these used 14 vCPU-minutes."]}}